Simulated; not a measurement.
{"formula": "ZrZn4", "space_group": "Imma", "property": "relaxed structure and formation energy", "method": {"name": "r²SCAN", "program": "dft", "known_error": "On alloys and other crystals with few anions or none in our tests, it missed measured formation enthalpies by 0.05 eV per atom and volumes by 1.5% on average. Its competing phases and elements may have used any of our builds. Put on one zero, their energies agreed within 0.13 meV per atom in nine of ten, but about one magnetic run in fifty ended in another state."}, "notes": ["A learned potential took the relaxation's first steps, and DFT finished it. No distortion of lower symmetry was looked for, except any that an order of spins or orbitals brings, so the crystal may be unstable against one.", "The hull is built from a list of measured and predicted phases of these elements, in the same method. Most of those were relaxed by a learned potential and then loosely by DFT, which in a few left the potential's cell as it was.", "In our tests the cohesive energies of 22 transition metals missed by 0.4 eV per atom on average, and a compound carries its elements' errors in proportion.", "The states at the Fermi level are averaged over about 0.1 eV.", "A label such as Zn1 counts that element's sites, in the structure's order.", "The formation energy is relative to ω-Zr (lower in r²SCAN than its usual form) and hcp Zn."], "values": {"formation_energy_eV_per_atom": -0.249, "energy_above_hull_meV_per_atom": 36, "cohesive_energy_eV_per_atom": 2.56, "band_gap_eV": 0.0, "states_at_fermi_level_per_eV_per_atom": 0.4, "unenhanced_sommerfeld_coefficient_mJ_per_K2_per_mol_of_atoms": 0.94, "density_g_per_cm3": 7.37, "volume_Å3_per_atom": 15.89, "magnetic_order": "none", "dimensions_of_bonding": 3, "is_polar": false, "nearest_neighbours_Å": {"Zn–Zn": 2.48, "Zr–Zn": 2.83}, "neighbours": {"Zr": "13 Zn at 2.83 to 2.93 Å", "Zn1": "8 Zn (2 at 2.59, 2 at 2.91 and 4 at 2.94 Å, the nearest two 180° apart) and 4 Zr at 2.93 Å [cuboctahedron]", "Zn2": "10 Zn (4 at 2.77, 2 at 2.84 and 4 at 2.94 Å) and 3 Zr (1 at 2.89 and 2 at 2.91 Å)", "Zn3": "8 Zn at 2.48 to 2.99 Å and 3 Zr (2 at 2.83 and 1 at 2.90 Å)"}, "lowest_mixture_of_other_formulas": [{"formula": "ZrZn3", "space_group": "P6_3/mmc", "share_of_atoms": 0.633, "formation_energy_eV_per_atom": -0.322, "structure_is_from": "the Materials Project"}, {"formula": "Zr5Zn39", "space_group": "C2/m", "share_of_atoms": 0.367, "formation_energy_eV_per_atom": -0.203, "structure_is_from": "the Materials Project"}], "energy_above_that_mixture_meV_per_atom": 30}, "structure": {"cell": {"a": 4.199, "b": 5.812, "c": 13.021}, "sites": [["Zr", "4e", 0, 0.25, 0.3902], ["Zn", "4a", 0, 0, 0], ["Zn", "4e", 0, 0.25, 0.6119], ["Zn", "8h", 0, 0.0075, 0.8009]], "relaxed_in": "r²SCAN", "before_relaxation": {"source": "a calculated one from the Alexandria database", "space_group": "Imma", "cell": {"a": 4.252, "b": 5.86, "c": 13.181}, "sites": [["Zr", "4e", 0, 0.25, 0.3907], ["Zn", "4a", 0, 0, 0], ["Zn", "4e", 0, 0.25, 0.6109], ["Zn", "8h", 0, 0.0052, 0.8013]]}}, "notes_on_the_results": {"notes": ["The crystal lies 36 meV per atom above another structure of this formula, one built by analogy with a form of Zr₆Zn₂₃Ge, in space group Fm-3m. That structure has a formation energy of −0.284 eV per atom and 15.6 Å³ per atom, and is listed with 30 atoms in its primitive cell. On its own mesh of k-points, that structure's gap is zero in r²SCAN.", "The relaxed crystal is itself among the listed phases, one from Alexandria.", "No lower state came from starting with parallel or opposed spins."]}, "run_times": {"relaxation_and_ground_state": ["The learned potential PET-MAD, first guess at the structure, which DFT may not use (10 atoms): 11 s on 4 vCPUs (AMD EPYC).", "r²SCAN single point, 9 runs (10 atoms): from 9 s (192 k-points, light settings) to 20 s (192 k-points, spin-polarised, light settings) on 4 vCPUs, summing to 2.2 min.", "r²SCAN single point, 4 runs (20 atoms, spin-polarised, light settings): from 8 s (96 k-points) to 16 s (120 k-points) on 16 vCPUs (AMD EPYC), summing to 50 s.", "r²SCAN relaxation, 2 runs (10 atoms): 8 s (240 k-points, 5 steps) and 15 s (560 k-points, 4 steps) on 16 vCPUs (AMD EPYC).", "r²SCAN single point with band energies (10 atoms, 320 k-points, bands at 233 k-points): 14 s on 16 vCPUs (AMD EPYC).", "Together these used 33 vCPU-minutes."]}}